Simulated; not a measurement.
{"molecule": "Ir(O)H2", "what": "The cross section and rate for the ionisation of dihydridooxoiridium by electrons, with its polarisability, in the gas", "formula": "H2IrO", "about": "Each species is calculated as one molecule in vacuum, in its lowest form found. Molecules are chosen to fill series, and some have never been made.", "series": ["The ions of M(O)H2, in the gas", "The ions of Ir(O)X2, in the gas", "The ions of IrOₙH2, in the gas", "The ions of Ir(O)Hₙ, in the gas"], "method": {"structure": "The lowest form found of the neutral, a doublet, from starts that the learned potential OrbMol-v2 proposed. It was relaxed in ωB97X-D3(BJ), in PySCF.", "cross_section": "The binary-encounter-Bethe (BEB) model of Kim and Rudd (Phys. Rev. A 50, 3954), a formula with no fitted constant, on the binding and kinetic energies of Hartree–Fock orbitals from PySCF 2.15.1. Those are in def2-TZVP. The level with the largest share (99%) of the orbital that ωB97X-D3(BJ)'s ion lacks is moved to ωB97M-V's vertical ionisation energy, as is any that lies above that, and the others keep Hartree–Fock's energies, which are often too deep. The rates depend strongly on those levels, so they're rougher than the peak. It's the total over all the ions that a collision gives, but leaves out excitation followed by autoionisation. Orbitals of like energies are listed together. Atoms beyond Ne have that basis uncontracted, and SBKJC core potentials, after Huo and Kim (Chem. Phys. Lett. 319, 576). Ionisation from those cores is left out.", "on_G₀W₀'s_levels": "The same sum, on ωB97X-D3(BJ)'s orbitals in that basis, with their binding energies from PySCF's G₀W₀ (density-fitted, by analytic continuation), and with no level moved. Each estimates a band of the photoelectron spectrum, without spin–orbit coupling, though beyond about 20 eV a real band often breaks up into satellites. Levels that DFT puts deeper than 40 eV only keep DFT's energies, and are marked so. A level's make-up is Löwdin's, in the free atoms' orbitals. Each spin has levels of its own, which only roughly stand for the ion's multiplets.", "dipole_and_polarisability": "ωB97M-V without its VV10 term, in PySCF, with all electrons in x2c-TZVPPall and diffuse functions. The polarisability is the electronic part alone, from the dipole in small static fields."}, "checks_against_measurements": ["On 1 measured peak cross section of a transition metal's compound, BEB on Hartree–Fock's levels is off by 0.30 Å² (2.0%), but that is too few to judge. BEB on G₀W₀'s levels is off by 9.7%.", "The rates, and the cross sections away from the peak, aren't checked.", "On 23 measured first photoelectron bands of transition metals' compounds (mostly closed shells), G₀W₀ is off by a mean of 0.25 eV (2.6%) and at most 0.7 eV, which passes the limit of 5% that was set beforehand. Their deeper levels aren't checked.", "On 16 measured polarisabilities (of hydrides, halides, three metallocenes and OsO4), ωB97M-V is off by a mean of 0.31 Å³ (3.6%), which passes the limit of 6% that was set beforehand, as do its trends. It had no case like this one, so this counts as unchecked."], "vertical_ionisation_energy_eV": {"ωB97M-V": 9.8, "PBE0-D3(BJ)": 9.68, "r²SCAN-D4": 9.56, "B2GP-PLYP-D3(BJ)": 9.75, "CCSD(T)": 9.71}, "Hartree–Fock_orbitals_[binding_eV,kinetic_eV,electrons]": [[10.8, 57.7, 1, "moved to the ionisation energy"], [11.1, 48.7, 2], [11.6, 61.0, 1], [12.1, 61.3, 1], [12.9, 53.0, 1], [14.1, 40.3, 2], [14.7, 29.5, 2], [15.9, 65.4, 1], [16.3, 49.6, 1], [16.9, 65.9, 1], [17.1, 55.1, 1], [18.9, 62.9, 1], [33.3, 79.7, 1], [36.7, 84.5, 1], [68.0, 60.1, 5], [69.2, 59.7, 1], [115.6, 45.8, 2], [561.1, 794.6, 2]], "BEB_cross_section_Å²": {"10 eV": 0.00888, "12 eV": 0.189, "15 eV": 0.866, "20 eV": 2.49, "30 eV": 4.85, "50 eV": 6.79, "70 eV": 7.3, "100 eV": 7.28, "200 eV": 6.06, "500 eV": 3.71, "1000 eV": 2.29}, "its_peak": {"eV": 82, "Å²": 7.36}, "BEB_rate_coefficient_for_Maxwellian_electrons_m³_per_s": {"kT = 2 eV": {"value": 1.4e-16, "with_the_methods'_highest_and_lowest_ionisation_energies": [1.4e-16, 1.4e-16]}, "kT = 3 eV": {"value": 1.2e-15, "with_the_methods'_highest_and_lowest_ionisation_energies": [1.2e-15, 1.3e-15]}, "kT = 5 eV": {"value": 8.7e-15, "with_the_methods'_highest_and_lowest_ionisation_energies": [8.7e-15, 8.9e-15]}, "kT = 10 eV": {"value": 4.8e-14, "with_the_methods'_highest_and_lowest_ionisation_energies": [4.8e-14, 4.8e-14]}}, "on_G₀W₀'s_levels": {"G₀W₀_levels_[binding_eV,kinetic_eV,electrons,make-up]": [[9.4, 56.9, 1, "60% Ir 5d, 28% O 2p"], [9.7, 62.0, 1, "52% Ir 5d, 36% O 2p"], [9.9, 57.9, 1, "59% Ir 5d, 30% O 2p"], [10.1, 52.1, 1, "80% Ir 5d"], [10.6, 52.4, 1, "82% Ir 5d"], [12.7, 46.1, 1, "43% Ir 5d, 29% O 2p"], [13.0, 46.4, 1, "45% Ir 5d, 27% H 1s"], [13.0, 47.6, 1, "43% O 2p, 36% Ir 5d"], [13.8, 32.5, 1, "42% H 1s"], [14.3, 35.2, 1, "37% H 1s, 27% Ir 5d"], [14.7, 62.9, 2, "52% O 2p, 36% Ir 5d"], [14.9, 48.1, 2, "54% Ir 5d, 30% O 2p"], [15.2, 59.0, 1, "54% O 2p, 37% Ir 5d"], [28.9, 82.1, 1, "83% O 2s"], [29.8, 83.4, 1, "84% O 2s"], [60.9, 60.7, 4, "99% Ir 5p", "DFT's"], [62.4, 60.1, 2, "97% Ir 5p", "DFT's"], [104.5, 46.8, 2, "98% Ir 5s", "DFT's"], [524.5, 793.9, 2, "100% O 1s", "DFT's"]], "BEB_cross_section_Å²": {"10 eV": 0.0479, "12 eV": 0.494, "15 eV": 1.43, "20 eV": 3.44, "30 eV": 6.01, "50 eV": 8.07, "70 eV": 8.56, "100 eV": 8.46, "200 eV": 6.94, "500 eV": 4.21, "1000 eV": 2.58}, "its_peak": {"eV": 78, "Å²": 8.6}, "BEB_rate_coefficient_for_Maxwellian_electrons_m³_per_s": {"kT = 2 eV": 2.5e-16, "kT = 3 eV": 2e-15, "kT = 5 eV": 1.2e-14, "kT = 10 eV": 6.2e-14}, "agreement": "Its first level, at 9.43 eV, is 4% below ωB97M-V's vertical ionisation energy without its spin–orbit shift. Its peak is 17% above that on Hartree–Fock's levels, and its rate at kT = 3 eV is 61% above theirs."}, "in_ωB97M-V": {"dipole_moment_D": 2.22, "mean_polarisability_Å³": 6.41}, "atoms_in_ωB97X-D3(BJ)_Å": "Ir 0.000 0.000 0.000; O -0.248 1.165 -1.186; H -0.758 0.261 1.355; H 1.500 -0.201 0.434", "run_times": ["ωB97X-D3(BJ) relaxations of a neutral species, with its vibrations, and its single points in four functionals and with spin–orbit coupling, and its ions at that structure, its Hartree–Fock orbitals and its dipole in small fields, in PySCF (4 atoms): 452 s on 4 vCPUs (AMD EPYC).", "ωB97X-D3(BJ) single points of a neutral and its cation, with the neutral's Hartree–Fock orbitals and G0W0 levels, in PySCF (4 atoms): 12 s on 4 vCPUs (AMD EPYC)."]}